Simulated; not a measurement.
{"formula": "C8H3BrO4Zn", "space_group": "P2_1/c", "property": "orbital make-up of the electronic states", "method": {"name": "r²SCAN+rVV10, with Löwdin's projections of the states", "program": "our DFT code", "known_error": "In our tests on 61 crystals, our DFT code and VASP agreed within 0.05 eV on a centre and 1 point on a share nine times in ten, but another choice of orbitals often changes a share by 10 to 60% of itself, and typically moves a centre by 0.1 eV, or by 0.3 for an early metal's d and 0.7 for a metal's p."}, "notes": ["Our DFT code projects the states on free atoms' orbitals, made orthogonal by Löwdin's method, and our own script averages over energy, so counts and shares are approximate.", "A shell's centre is the mean energy of the middle 80% of its filled states, over all its element's atoms, and its marks are the means around their 10% and 90% points. Its count includes its share of the bonds, so a formally empty shell has one too.", "In our tests against measurement (in arXiv:1505.05245 and arXiv:2007.11150), r²SCAN put the d states of Zn and Cd 1.6 to 3.2 eV too high.", "Energies are from the valence-band top, and states are counted down to −12 eV, or −17 for Zn 3d. A shell may have gaps between its marks, so its centre is a mean and needn't be a level. Weight in a distant band can pull a mark far out, and the centre too.", "The shares of the highest filled and the lowest empty state are means over any states that are degenerate with them. Those within 0.3 eV can differ, since a flatter band nearby can outweigh that state.", "The rest of the states lies in shells that aren't named, such as most elements' outer s, or in no orbital, as between the atoms. Most metals' empty p shells aren't projected on, so their neighbours' counts and shares take in part of that weight.", "These states are calculated without spin–orbit coupling, which would split Br 4p.", "The remaining notes are on the crystal's structure and ground state.", "The gap in r²SCAN+rVV10 is typically 20 to 30% too narrow, by our tests."], "caution": "Some of these results are doubtful; see the notes after them.", "structure": {"cell": {"a": 4.65, "b": 15.316, "c": 11.474, "beta": 96.25}, "sites": [["Zn", "4e", 0.2085, 0.1003, 0.0133], ["H", "4e", 0.073, 0.692, 0.7732], ["H", "4e", 0.124, 0.0481, 0.4866], ["H", "4e", 0.3186, 0.5171, 0.1791], ["C", "4e", 0.2186, 0.542, 0.6776], ["C", "4e", 0.2533, 0.6613, 0.8248], ["C", "4e", 0.258, 0.7105, 0.4553], ["C", "4e", 0.2937, 0.08, 0.5427], ["C", "4e", 0.36, 0.5829, 0.7864], ["C", "4e", 0.3737, 0.702, 0.9273], ["C", "4e", 0.405, 0.1578, 0.5044], ["C", "4e", 0.4052, 0.0434, 0.6483], ["O", "4e", 0.0065, 0.1972, 0.0794], ["O", "4e", 0.03, 0.0695, 0.8608], ["O", "4e", 0.3536, 0.0189, 0.1332], ["O", "4e", 0.4164, 0.6539, 0.5095], ["Br", "4e", 0.2626, 0.1929, 0.3506]], "relaxed_in": "r²SCAN+rVV10", "starting_structure": "a measured one from the Crystallography Open Database"}, "values": {"filled_shells": {"Zn 3d": {"electrons_per_atom": 9.9, "centre_eV": -4.42, "lower_mark_eV": -6.3, "upper_mark_eV": -2.8}, "H 1s": {"electrons_per_atom": 0.7, "centre_eV": -5.56, "lower_mark_eV": -10.0, "upper_mark_eV": -3.0}, "C 2p": {"electrons_per_atom": 2.5, "centre_eV": -4.83, "lower_mark_eV": -9.5, "upper_mark_eV": -0.8}, "O 2p": {"electrons_per_atom": 4.8, "centre_eV": -3.51, "lower_mark_eV": -7.8, "upper_mark_eV": -0.8}, "Br 4p": {"electrons_per_atom": 5.0, "centre_eV": -1.91, "lower_mark_eV": -5.2, "upper_mark_eV": -0.3}}, "shares_within_0.3_eV_of_the_valence_band_top_percent": {"C 2p": 57, "Br 4p": 30, "O 2p": 11, "Zn 3d": 1, "the rest": 1}, "shares_within_0.3_eV_of_the_conduction_band_bottom_percent": {"C 2p": 76, "O 2p": 15, "Br 4p": 3, "the rest": 5}, "shares_of_the_highest_filled_state_percent": {"C 2p": 74, "Br 4p": 18, "O 2p": 6, "the rest": 1}, "shares_of_the_lowest_empty_state_percent": {"C 2p": 77, "O 2p": 15, "Br 4p": 3, "the rest": 5}}, "ground_state": {"method": "r²SCAN+rVV10", "program": "our DFT code", "energy_above_hull_meV_per_atom": 231, "magnetic_order": "none"}, "notes_on_the_results": {"notes": ["What a shell has below the lowest energy that is counted, as in the 2s bands of N, O and F, is left out, so its count can be short. That limit may run through a band here, so the marks and centres of H 1s may depend on it.", "The remaining notes are on the crystal's structure and ground state.", "Its volume ends 6% smaller than in the measured structure from which it began."]}, "run_times": {"this_property": ["Our DFT code, r²SCAN+rVV10 single point with density of states (68 atoms, 54 k-points, 240-point k-mesh for the density of states): 3.6 min on 16 vCPUs (AMD EPYC)."]}}